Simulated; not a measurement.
{"formula": "BaAgAuS2", "space_group": "Cmme", "property": "phonon spectrum", "method": {"name": "harmonic phonons by finite displacements in r²SCAN", "program": "The DFT code for the forces and phonopy 4.13 for the interpolation, with our own scripts for the force constants and sums", "known_error": "In our tests of r²SCAN on insulators without moments, the highest optical frequency at Γ, without any longitudinal shift, was typically 1.3% from the measured one (91 crystals) and the entropy at 298 K 1.2% (62), with nine in ten within about 6 and 4%, but one soft polar mode was 30% too low."}, "notes": ["The force constants are from frozen waves at 6 distinct wavevectors, on a superlattice that is at least 11 Å across.", "The LO–TO splitting is from Born charges and ε∞ found by perturbation theory with r²SCAN.", "The optical frequencies at Γ are without the shift of the longitudinal modes.", "The sums over the modes are given whether or not the crystal survives to each temperature, and leave out anharmonicity and thermal expansion.", "An instability between the calculated wavevectors could be missed, as could a weak one to a uniform strain.", "The Debye temperature is that of a Debye spectrum with the same mean frequency, and can lie far from the usual one, which rests on the sound waves.", "The dispersion's lines are in the reciprocal axes of the conventional cell, and run from Γ up to the wave that doubles the primitive cell. A point with * is interpolated, which is least sure for the lowest branches, and can make a real mode imaginary. At ζ = 0 the longitudinal modes have their shift for that direction.", "Wavevectors q are in the reciprocal axes of the conventional cell. After ≡ comes the shortest equivalent one.", "The values leave out spin–orbit coupling.", "The remaining notes are on the crystal's structure and ground state.", "r²SCAN puts Cu's and Ag's filled d levels too high, so such a compound's gap is typically 0.6 to 1.1 eV too narrow, and can close."], "structure": {"cell": {"a": 6.034, "b": 14.048, "c": 5.514}, "sites": [["Ag", "4a", 0.25, 0, 0], ["Ba", "4g", 0, 0.25, 0.2545], ["Au", "4d", 0, 0, 0.5], ["S", "8m", 0, 0.1326, 0.7581]], "relaxed_in": "r²SCAN", "starting_structure": "a calculated one from the Alexandria database"}, "values": {"has_imaginary_modes": false, "highest_frequency_cm-1": 350, "optical_frequencies_at_gamma_cm-1": [36, 43, 47, 49, 51, 54, 56, 66, 67, 80, 84, 86, 86, 89, 97, 108, 109, 152, 156, 166, 176, 182, 217, 304, 314, 334, 342], "highest_longitudinal_frequency_at_gamma_cm-1": 346, "frequencies_at_zone_boundary_cm-1": {"q = (1, 0, 0) ≡ (0, 1, 0)": [15, 20, 28, 37, 42, 46, 52, 52, 53, 54, 69, 71, 75, 84, 88, 89, 93, 100, 106, 109, 121, 164, 177, 183, 210, 210, 309, 324, 330, 350], "q = (1, 0, 1/2) ≡ (0, 1, 1/2)": [33, 34, 35, 40, 45, 49, 59, 59, 59, 64, 66, 68, 69, 73, 86, 89, 101, 103, 109, 126, 143, 162, 167, 189, 201, 207, 313, 321, 334, 336], "q = (1/2, 1/2, 1/2)": [34, 34, 45, 45, 47, 47, 54, 54, 58, 58, 65, 65, 71, 71, 71, 71, 114, 114, 115, 115, 130, 130, 181, 181, 211, 211, 312, 312, 335, 335], "q = (0, 0, 1/2)": [34, 39, 39, 44, 48, 49, 52, 58, 59, 59, 64, 67, 69, 78, 84, 88, 98, 98, 112, 142, 159, 162, 169, 176, 188, 220, 308, 308, 337, 345], "q = (1/2, 1/2, 0)": [36, 36, 41, 41, 55, 55, 62, 62, 65, 65, 70, 70, 75, 75, 75, 75, 87, 87, 132, 132, 164, 164, 176, 176, 198, 198, 312, 312, 335, 335]}, "dispersion_cm-1": {"(ζ, 0, 0)": {"ζ = 0": [0, 0, 0, 40, 43, 49, 51, 52, 54, 56, 66, 67, 80, 84, 86, 86, 89, 97, 108, 152, 156, 166, 176, 182, 184, 217, 304, 314, 334, 342], "ζ = 1/2*": [18, 35, 36, 53, 54, 55, 62, 63, 65, 65, 69, 69, 72, 75, 77, 78, 84, 90, 126, 143, 152, 165, 179, 184, 191, 202, 312, 313, 331, 339], "ζ = 1": [15, 20, 28, 37, 42, 46, 52, 52, 53, 54, 69, 71, 75, 84, 88, 89, 93, 100, 106, 109, 121, 164, 177, 183, 210, 210, 309, 324, 330, 350]}, "(0, ζ, 0)": {"ζ = 0": [0, 0, 0, 36, 44, 47, 49, 51, 54, 56, 67, 72, 80, 84, 86, 86, 97, 108, 109, 111, 152, 156, 166, 182, 200, 217, 304, 334, 336, 342], "ζ = 1/2*": [12, 20, 33, 39, 42, 46, 50, 52, 53, 54, 61, 72, 76, 84, 85, 88, 97, 106, 107, 109, 132, 165, 171, 183, 203, 215, 306, 330, 332, 347], "ζ = 1": [15, 20, 28, 37, 42, 46, 52, 52, 53, 54, 69, 71, 75, 84, 88, 89, 93, 100, 106, 109, 121, 164, 177, 183, 210, 210, 309, 324, 330, 350]}, "(0, 0, ζ)": {"ζ = 0": [0, 0, 0, 36, 43, 47, 49, 51, 54, 57, 66, 67, 80, 85, 86, 86, 89, 97, 108, 109, 156, 166, 176, 182, 204, 217, 304, 314, 342, 346], "ζ = 1/4*": [25, 25, 37, 41, 42, 48, 50, 54, 57, 58, 64, 71, 76, 81, 81, 85, 87, 105, 110, 122, 157, 167, 175, 176, 196, 219, 305, 312, 339, 346], "ζ = 1/2": [34, 39, 39, 44, 48, 49, 52, 58, 59, 59, 64, 67, 69, 78, 84, 88, 98, 98, 112, 142, 159, 162, 169, 176, 188, 220, 308, 308, 337, 345]}}, "density_of_states": {"bin_width_cm-1": 20, "percent_of_modes": [1, 9, 22, 18, 8, 7, 5, 3, 6, 3, 6, 0, 0, 0, 0, 6, 6, 2]}, "mean_frequency_cm-1": 124, "mean_frequency_by_element_cm-1": {"Ag": 64, "Ba": 72, "Au": 73, "S": 205}, "debye_temperature_of_the_mean_frequency_K": 238, "widest_gap_cm-1": 84, "branch_groups": [{"branches": 26, "range_cm-1": [0, 220], "kinetic_energy_percent": {"S": 32, "Ag": 23, "Ba": 23, "Au": 22}}, {"branches": 4, "range_cm-1": [304, 350], "kinetic_energy_percent": {"S": 91}}], "zero_point_energy_meV_per_atom": 23.1, "vibrational_free_energy_meV_per_atom": {"50 K": 21, "100 K": 13, "200 K": -17, "298 K": -58, "600 K": -227, "1000 K": -512}, "vibrational_entropy_J_per_K_mol_atoms": {"50 K": 9.7, "100 K": 20.9, "200 K": 35.5, "298 K": 44.8, "600 K": 61.8, "1000 K": 74.5}, "isochoric_heat_capacity_J_per_K_mol_atoms": {"50 K": 13.0, "100 K": 18.9, "200 K": 22.8, "298 K": 23.9, "600 K": 24.7, "1000 K": 24.8}, "isochoric_specific_heat_at_298_K_J_per_g_K": 0.236, "mean_on_site_force_constant_N_per_m": {"Ag": 30, "Ba": 50, "Au": 112, "S": 94}, "rms_displacement_along_one_axis_at_298_K_Å": {"Ag": 0.155, "Ba": 0.132, "Au": 0.131, "S": 0.126}, "rms_displacement_along_one_axis_at_0_K_Å": {"Ag": 0.053, "Ba": 0.045, "Au": 0.041, "S": 0.058}, "rms_displacement_by_axis_at_298_K_Å": {"Ag": {"a": 0.15, "b": 0.152, "c": 0.164}, "Ba": {"a": 0.131, "b": 0.154, "c": 0.107}, "Au": {"a": 0.125, "b": 0.109, "c": 0.154}, "S": {"a": 0.133, "b": 0.129, "c": 0.117}}}, "ground_state": {"method": "r²SCAN", "program": "dft", "energy_above_hull_meV_per_atom": 37, "magnetic_order": "none"}, "notes_on_the_results": {"notes": ["The zone's boundary is listed only where a wave doubles the cell. The softest mode there has 55% of its kinetic energy on Au, 22% on S and 21% on Ba. S moves furthest."]}, "run_times": {"this_property": ["r²SCAN single point, 13 runs (10 atoms, 128 k-points): 16 to 27 s each on 4 vCPUs (AMD EPYC), summing to 5.5 min.", "r²SCAN single point, 34 runs (20 atoms, 64 k-points): 15 to 36 s each on 16 vCPUs, summing to 12 min.", "r²SCAN DFPT permittivity and Born charges with their ground state (10 atoms, 90 k-points, further k-points of its own for the field's response): 36 s on 16 vCPUs (AMD EPYC).", "phonopy, phonon spectrum and thermal properties from given force constants (10 atoms): 3 s on 4 vCPUs (AMD EPYC).", "phonopy, phonon density of states from given force constants (10 atoms): 2 s on 4 vCPUs (AMD EPYC).", "phonopy, phonon dispersion from given force constants (10 atoms): 2 s on 4 vCPUs (AMD EPYC).", "Together these used 3.7 vCPU-hours."]}}